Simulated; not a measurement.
{"formula": "Sc2Mg3Fe2", "space_group": "Cmmm", "property": "relaxed structure and formation energy", "method": {"name": "r²SCAN", "program": "dft", "known_error": "On magnetic metals in our tests, it missed measured formation enthalpies by 0.08 eV per atom and volumes by 2% on average. Its competing phases and elements may have used any of our builds. Put on one zero, their energies agreed within 0.13 meV per atom in nine of ten, but about one magnetic run in fifty ended in another state."}, "notes": ["A learned potential took the relaxation's first steps, and DFT finished it. No distortion of lower symmetry was looked for, except any that an order of spins or orbitals brings, so the crystal may be unstable against one.", "The hull is built from a list of measured and predicted phases of these elements, in the same method. Most of those were relaxed by a learned potential and then loosely by DFT, which in a few left the potential's cell as it was.", "In our tests the cohesive energies of 22 transition metals missed by 0.4 eV per atom on average, and a compound carries its elements' errors in proportion.", "The states at the Fermi level are averaged over about 0.1 eV.", "A label such as Mg1 counts that element's sites, in the structure's order.", "The formation energy is relative to hcp Sc (ferromagnetic in r²SCAN, unlike the real metal; the moments lower that metal by about 40 meV per Sc atom), hcp Mg and ferromagnetic bcc Fe.", "Our list of phases has no other structure of this formula, so none was compared.", "r²SCAN puts the magnetic metals Cr, Fe and Co too low in energy beside many of their compounds, so one that has been made can seem unstable, most of all where that element is among its competing phases. In our tests, the formation energies of CoSb, Co₂P, Zr₂Co, HfCo₂, FeGe, FeSi and Cr₃Si lay about 0.1 to 0.2 eV per atom above measured ones, but those of Pt's alloys with Cr or Fe (CrPt₃, FePt, FePt₃ and Fe₃Pt) lay about as far below.", "r²SCAN can give a metal moments that are too large, or that the real one lacks, and can choose the wrong order."], "structure": {"cell": {"a": 3.833, "b": 21.285, "c": 3.413}, "sites": [["Sc", "4i", 0, 0.1758, 0], ["Mg", "2a", 0, 0, 0], ["Mg", "4j", 0, 0.4164, 0.5], ["Fe", "4j", 0, 0.282, 0.5]], "relaxed_in": "r²SCAN", "before_relaxation": {"source": "a guess, made by putting other elements into a structure that a learned potential had relaxed, and scaling its cell", "space_group": "Cmmm", "cell": {"a": 3.794, "b": 21.094, "c": 3.414}, "sites": [["Sc", "4i", 0, 0.1807, 0], ["Mg", "2a", 0, 0, 0], ["Mg", "4j", 0, 0.4154, 0.5], ["Fe", "4j", 0, 0.2873, 0.5]]}}, "values": {"formation_energy_eV_per_atom": -0.007, "energy_above_hull_meV_per_atom": 82, "cohesive_energy_eV_per_atom": 3.22, "band_gap_eV": 0.0, "states_at_fermi_level_per_eV_per_atom": 0.42, "unenhanced_sommerfeld_coefficient_mJ_per_K2_per_mol_of_atoms": 0.98, "density_g_per_cm3": 3.27, "volume_Å3_per_atom": 19.89, "magnetic_order": "antiferromagnetic", "kind_of_order_is_decided_in_this_method": true, "net_moment_μB_per_formula_unit": 0.0, "dimensions_of_bonding": 3, "is_polar": false, "nearest_neighbours_Å": {"Fe–Fe": 2.35, "Sc–Fe": 2.72, "Mg–Fe": 2.86, "Mg–Mg": 3.12}, "neighbours": {"Sc": "6 Fe (4 at 2.72 and 2 at 2.83 Å), 4 Mg at 3.23 Å and 2 Sc at 3.41 Å", "Mg1": "10 Mg (8 at 3.12 and 2 at 3.41 Å)", "Mg2": "1 Fe at 2.86 Å, 7 Mg (4 at 3.12, 2 at 3.41 and 1 at 3.56 Å) and 4 Sc at 3.23 Å", "Fe": "2 Fe at 2.35 Å (109° apart), 6 Sc (4 at 2.72 and 2 at 2.83 Å) and 1 Mg at 2.86 Å"}, "lowest_mixture_of_other_formulas": [{"formula": "ScMg3", "space_group": "P6_3/mmc", "share_of_atoms": 0.571, "formation_energy_eV_per_atom": -0.033, "structure_is_from": "the Materials Project"}, {"formula": "ScFe2", "space_group": "Fd-3m", "share_of_atoms": 0.429, "formation_energy_eV_per_atom": -0.164, "structure_is_from": "the Materials Project"}], "energy_above_that_mixture_meV_per_atom": 82}, "run_times": {"relaxation_and_ground_state": ["The learned potential PET-OMat, first guess at the structure, which DFT may not use (7 atoms): 8 s on 4 vCPUs (AMD EPYC).", "r²SCAN single point, 2 runs (7 atoms, spin-polarised): 18 s (80 k-points) and 37 s (320 k-points, light settings) on 4 vCPUs (AMD EPYC).", "r²SCAN relaxation, 3 runs (7 atoms, spin-polarised): from 16 s (288 k-points, 6 steps) to 19 s (720 k-points, 4 steps) on 16 vCPUs (AMD EPYC), summing to 53 s.", "r²SCAN single point, 4 runs (7 atoms, light settings): from 11 s (320 k-points) to 30 s (320 k-points, spin-polarised) on 4 vCPUs (AMD EPYC), summing to 81 s.", "r²SCAN single point, 13 runs (spin-polarised): from 10 s (14 atoms, 160 k-points, light settings) to 19 s (14 atoms, 352 k-points) on 16 vCPUs (AMD EPYC), summing to 3.0 min.", "r²SCAN single point with band energies (14 atoms, 352 k-points, bands at 177 k-points, spin-polarised): 34 s on 16 vCPUs (AMD EPYC).", "Together these used 81 vCPU-minutes."]}}